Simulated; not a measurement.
{"formula": "Bi7Nb3O18", "space_group": "P1", "property": "doping limits", "method": {"name": "r²SCAN supercells of the charged native defects, at one k-point, corrected for their size, and set against HSE06's band edges", "program": "VASP 6.6.1, with our DFT code for the band edges and the permittivity, and pydefect 0.10.1 for the correction", "known_error": "Where two crystals' limits differed by 0.75 eV or more, the one with the lower value had reached the higher measured carrier density in 26 of 26 p-type pairs, mostly against three oxides, and 36 of 47 n-type ones, and in wide gaps the limits can be too hopeful by 0.7 eV or more."}, "notes": ["A limit is the Fermi level at which the first of these native defects costs nothing, and says nothing of whether a dopant dissolves or is shallow."], "structure": {"cell": {"a": 6.668, "b": 7.623, "c": 16.656, "alpha": 103.24, "beta": 94.14, "gamma": 89.88}, "sites": [["Bi", "1a", 0, 0, 0], ["Bi", "1a", 0.0015, 0.4763, 0.9748], ["Bi", "1a", 0.1232, 0.5371, 0.6171], ["Bi", "1a", 0.1406, 0.034, 0.585], ["Bi", "1a", 0.2925, 0.9032, 0.7952], ["Bi", "1a", 0.3558, 0.3866, 0.7932], ["Bi", "1a", 0.4653, 0.7543, 0.0148], ["Bi", "1a", 0.4717, 0.2506, 0.0156], ["Bi", "1a", 0.6207, 0.8027, 0.6151], ["Bi", "1a", 0.6341, 0.2884, 0.5858], ["Bi", "1a", 0.6558, 0.0942, 0.1995], ["Bi", "1a", 0.7116, 0.5876, 0.1878], ["Bi", "1a", 0.9094, 0.7052, 0.4107], ["Bi", "1a", 0.9807, 0.2176, 0.4032], ["Nb", "1a", 0.1827, 0.8373, 0.1869], ["Nb", "1a", 0.1871, 0.3336, 0.1899], ["Nb", "1a", 0.4289, 0.4612, 0.4153], ["Nb", "1a", 0.4283, 0.9552, 0.409], ["Nb", "1a", 0.828, 0.6408, 0.7931], ["Nb", "1a", 0.832, 0.1337, 0.7889], ["O", "1a", 0.1171, 0.5028, 0.4337], ["O", "1a", 0.1224, 0.9274, 0.4429], ["O", "1a", 0.1278, 0.5774, 0.7581], ["O", "1a", 0.1327, 0.1736, 0.7752], ["O", "1a", 0.1322, 0.5953, 0.1989], ["O", "1a", 0.1592, 0.312, 0.0578], ["O", "1a", 0.1628, 0.7367, 0.0595], ["O", "1a", 0.2405, 0.0745, 0.1568], ["O", "1a", 0.2865, 0.8257, 0.6622], ["O", "1a", 0.3016, 0.9282, 0.2965], ["O", "1a", 0.3054, 0.9779, 0.9635], ["O", "1a", 0.3088, 0.3613, 0.2959], ["O", "1a", 0.3125, 0.4678, 0.9316], ["O", "1a", 0.3326, 0.3179, 0.644], ["O", "1a", 0.3511, 0.217, 0.4355], ["O", "1a", 0.4593, 0.9723, 0.5348], ["O", "1a", 0.4656, 0.6941, 0.39], ["O", "1a", 0.4696, 0.562, 0.5333], ["O", "1a", 0.4891, 0.3628, 0.1545], ["O", "1a", 0.4911, 0.7858, 0.1557], ["O", "1a", 0.5519, 0.0939, 0.8005], ["O", "1a", 0.5569, 0.6995, 0.7945], ["O", "1a", 0.6403, 0.0342, 0.0708], ["O", "1a", 0.6926, 1.0045, 0.3986], ["O", "1a", 0.6964, 0.3936, 0.3994], ["O", "1a", 0.7347, 0.5231, 0.0625], ["O", "1a", 0.7759, 0.1363, 0.6702], ["O", "1a", 0.7879, 0.5348, 0.6638], ["O", "1a", 0.8018, 0.4079, 0.8187], ["O", "1a", 0.8816, 0.7772, 0.5374], ["O", "1a", 0.8963, 0.8797, 0.7609], ["O", "1a", 0.9068, 0.1592, 0.9102], ["O", "1a", 0.9094, 0.8968, 0.1963], ["O", "1a", 0.9101, 0.2941, 0.2004], ["O", "1a", 0.9254, 0.7499, 0.9043], ["O", "1a", 0.9693, 0.2602, 0.5312]], "relaxed_in": "r²SCAN", "starting_structure": "a guess, made by putting other elements into another crystal's structure, and relaxing or resizing it with learned potentials"}, "values": {"host_band_gap_eV": 3.25, "p_type_limit_above_valence_band_eV": null, "growth_for_these_limits": "the best for each doping"}, "ground_state": {"method": "r²SCAN", "program": "our DFT code", "energy_above_hull_meV_per_atom": 1, "magnetic_order": "none"}, "notes_on_the_results": {"notes": ["The limits are from vacancies of Bi, Nb and O; interstitial Bi, Nb and O; the antisites O on Nb, O on Bi, Nb on O, Nb on Bi, Bi on O and Bi on Nb. Of the sites of Bi, Nb and O, only three each were calculated. Net charges are in brackets, with any spin. With its electrons paired, each is taken at its usual charges, or, if it has none, at growing charges of both signs, up to one that is too great for it, and beyond 4 only as far as its ions' full charges lead. Unpaired electrons are tried where one of those states has a level for them. A listed state needn't be the defect's stable one anywhere in the gap, and at a high charge may include carriers that the host traps beside it. The supercell has 112 atoms, and its images lie 10.1 Å apart. There, at one mean-value k-point, away from Γ, VASP relaxed 174 defect structures with PBEsol, and then, with r²SCAN, each defect's best at each charge that it held. A relaxation stops, often at its first step in the second functional, once it is predicted to gain under 4 meV more in the first or 8 meV in the second, and that gain is counted. One that runs out of steps may have up to 50 meV left. The size correction (after Kumagai and Oba) uses a static permittivity of 44 to 188 by axis.", "Aligned by the mean electrostatic potential, HSE06's valence-band top lies 0.46 eV below r²SCAN's, and its conduction-band bottom 0.32 eV above r²SCAN's, whose gap is 2.47 eV with the supercell's settings. These values leave out spin–orbit coupling, which hardly changes the ground state's gap. HSE06 can make a gap this wide too narrow, and both limits too hopeful. In our tests the limits were up to 0.7 eV too hopeful in main-group oxides and nitrides, and the gaps fell shortest in salts, while those of titanates and a tantalate were about right. The chemical potentials are bounded by the crystal's competing phases, calculated in our DFT code with r²SCAN at 0 K, and by O₂ at 1000 K and 1 bar, with free energies from CODATA and the NIST-JANAF tables. Any lower form of its own formula is ignored.", "p-type limit: not settled, since the atoms didn't settle around one form of Nb on O (7+), which might pin first. The structures that did settle put it at 1.24 eV or more, counted from the valence-band top into the gap. With the Fermi level at that value, the O vacancy (2+) costs nothing. This is with chemical potentials, counted from the elements at 0 K, of −1.58 eV for Bi, −7.87 eV for Nb and −1.10 eV for O, in equilibrium with O₂ gas at 1000 K and 1 bar, solid Bi₃NbO₇ (structure by analogy) and solid Bi₄Nb₂O₁₁ (structure by analogy).", "In that growth, with the Fermi level at the valence-band top, the formation energies, in the order in which the donors would pin it, are −2.47 eV for the O vacancy (2+), −4.76 eV for interstitial Nb (5+), −4.14 eV for interstitial Bi (5+), −5.77 eV for Nb on O (7+), −1.65 eV for Nb on Bi (2+), −2.39 eV for interstitial Bi (3+), −3.07 eV for interstitial Bi (4+, spin 1/2), −3.45 eV for Bi on O (5+), −2.81 eV for Nb on O (6+, spin 1/2), −1.17 eV for Bi on O (4+, spin 1/2), −0.92 eV for Nb on O (5+), 0.11 eV for the O vacancy (+, spin 1/2), 0.61 eV for Bi on O (3+), 1.96 eV for Nb on O (4+, spin 1/2), 2.82 eV for O on Bi (3+), 4.32 eV for Nb on O (3+), 3.22 eV for Bi on O (2+, spin 1/2), 3.37 eV for O on Bi (2+, spin 1/2), 5.36 eV for O on Nb (3+), 4.84 eV for O on Nb (2+, spin 1/2), 6.18 eV for Nb on O (2+, spin 1/2), 5.48 eV for O on Bi (+), 5.68 eV for Bi on O (+), 5.71 eV for O on Nb (+) and 9.10 eV for Nb on O (+). Where a defect costs more at a greater charge, by these energies it never takes that charge with the Fermi level in the gap. For a lower form of Nb on O (5+) there is only a rough estimate from PBEsol, by which it would pin the Fermi level later. Around the O vacancy (2+), its 4 nearest Bi (at first 2.24 to 2.58 Å away) move about 0.05 Å outwards.", "n-type limit: 0.91 eV, counted from the conduction-band bottom into the gap. With the Fermi level there, Bi on Nb (2−) costs nothing. This is in the growth that favours n-type doping most, with chemical potentials, counted from the elements at 0 K, of 0.00 eV for Bi, −5.24 eV for Nb and −2.15 eV for O, in equilibrium with elemental Bi, solid Bi₃NbO₇ (structure by analogy) and solid Bi₄Nb₂O₁₁ (structure by analogy). The limit depends on how stable solid Bi₄Nb₂O₁₁ really is, for which only a predicted structure was used.", "In that growth, with the Fermi level at the conduction-band bottom, the formation energies, in the order in which the acceptors would pin it, are −1.82 eV for Bi on Nb (2−), −1.49 eV for interstitial O (2−), −3.22 eV for the Nb vacancy (5−), −3.00 eV for O on Bi (5−), −1.73 eV for the Bi vacancy (3−), −0.54 eV for O on Nb (5−), 0.13 eV for Bi on Nb (−, spin 1/2), 1.06 eV for O on Nb (4−, spin 1/2), 1.64 eV for O on Bi (3−), 1.00 eV for interstitial O (−, spin 1/2), 3.63 eV for O on Nb (3−), 3.84 eV for O on Bi (2−, spin 1/2), 6.24 eV for Nb on O (3−), 5.42 eV for O on Nb (2−, spin 1/2), 6.81 eV for Nb on O (2−, spin 1/2), 3.98 eV for Bi on O (−), 5.53 eV for O on Bi (−), 7.89 eV for O on Nb (−, spin 1) and 9.36 eV for Nb on O (−). For O on Nb (7−), a lower form of O on Bi (3−) and a lower form of Nb on O (−) there is only a rough estimate from PBEsol, by which each would pin the Fermi level later. Bi on Nb (2−) has 6 O at 2.24 to 2.38 Å, where Nb had 6 O at 1.88 to 2.14 Å.", "Bi on O (3−) and Bi on O (2−) are left out, since each doesn't hold that charge here, and gives electrons to the conduction band or to distant atoms. Whether a defect holds a charge was tested only in PBEsol or r²SCAN, so a state that is left out might be held with the Fermi level between r²SCAN's band edge and HSE06's. A hole or an electron in a wide orbital that is made of a band's own states is taken to move with that band's edge from r²SCAN to HSE06. The formation energies above include that change, which is 0.93 eV for O on Nb (3+) and 0.93 eV for O on Bi (+).", "The remaining notes are on the crystal's structure and ground state.", "Without spin–orbit coupling, a wide gap in r²SCAN of an oxide of Bi is typically within about 10% of the measured edge of absorption."]}, "run_times": {"this_property": ["Our DFT code, r²SCAN single point (56 atoms, 12 k-points): 19 s on 16 vCPUs (AMD EPYC).", "Our DFT code, HSE06 single point with band energies (56 atoms, 12 k-points, bands at 2 k-points): 11 min on 32 vCPUs (AMD EPYC).", "Our DFT code, r²SCAN single point with band energies (56 atoms, 32 k-points, bands at 4 k-points): 67 s on 16 vCPUs (Intel Xeon).", "Our DFT code, r²SCAN DFPT Γ-point phonons, permittivity and Born charges with their ground state (56 atoms, 24 k-points, further k-points of its own for the field's response): 92 min on 16 vCPUs (AMD EPYC).", "pydefect, finite-size charge corrections, 220 runs: 2 to 5 s each on 4 vCPUs, summing to 9.4 min.", "Its runs, timed or not, include those on the perfect crystal, and any on an element, but not those behind its hull of competing phases."]}}